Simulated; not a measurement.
{"film": "silicon-rich hydrogenated amorphous silicon nitride (SiN:H) with 13% H", "gas": "NH₃", "bond": "Si–N", "reaction": "Si–N + NH₃ → Si–NH₂ + H–N", "method": "Plane-wave PAW DFT in VASP 6.6.1, at Γ, in fixed periodic cells with one molecule and no spin. The learned potential PET-MAD, with D3(BJ), proposed paths from each bond's roomiest sides, chose the bonds that DFT repeats, and chose the optimiser's steps. r²SCAN+rVV10 converged every minimum and saddle on its own forces at 400 eV, and relaxed down both sides of each saddle. Vibrations, and the energies that an outcome or a doubt quotes, are also at those settings. The other energies are single points at those structures, at 600 eV and with harder PAW datasets for most non-metals, in r²SCAN+rVV10, r²SCAN, rev-vdW-DF2 and PBE0-D3(BJ), of which the last three may prefer other structures. The top and the products were also tried as a triplet and with opposed spins, in r²SCAN+rVV10.", "cells": "The film is modelled by 5 periodic cells, with no surface, which were chosen from 12 for a low energy and a wide gap. Each was built from chosen groups, with no dangling bond, by Wooten, Winer and Weaire's bond switching on our own rough springs, at a chosen 2.6 g/cm³, so its chemistry is assumed, and a deposited film has more defects. The learned potential PET-MAD-S 1.6 then relaxed each, with or without a brief anneal, and kept whichever of 50 or more local disturbances lowered it, and r²SCAN+rVV10 relaxed it to zero stress. This record uses 3 of them, with their atoms relaxed again in VASP.", "atoms_in_a_cell": {"Si": 52, "N": 56, "H": 16}, "check_against_measurements": "These reactions missed our check against the literature, which is thin, and covers only H₂O and H₂ at Si–O, Ge–O, Si–Si and Si–N. With zero-point energies, r²SCAN+rVV10's lowest energies of reaction were 0.5 to 1.6 eV under four measured enthalpies, in silica, a sodium silicate and amorphous silicon, with one sign right. That mean error of 1.1 eV, or 530% of their size, misses both our first mark of 35% and the looser 0.3 eV that replaced it. Looking afterwards, we found each measured value between our lowest and typical ones, so these quickly made cells' most strained bonds are probably weaker than those that such measurements see. Only two of three measured orders were right, as H₂ came out harder to free from silicon than from its nitride. Two barriers met their mark of 25% on average, which says little: H₂'s release from silicon was 36% too high, and SiO₂'s typical barrier for H₂O matched a value that a model only extrapolates from the growth of cracks.", "known_errors": "In 14 such reactions of small molecules, all four functionals put the top too low against CCSD(T), by 0.16 to 0.23 eV on average (12 to 18%). So their agreement doesn't bound the error, and a rate may be 10³ to 10⁴ times too high at 25 °C, though tunnelling would raise the true one. Their energies of reaction were 0.03 to 0.05 eV off (4 to 8%). At 26 bonds in films, none of them a sulphide or selenide, our second DFT code agreed in r²SCAN+rVV10 to about 0.01 eV (1 to 2%). So did a 2×2×2 mesh, but for In₂O₃ and silicon's Si–Si, where it was 0.05 to 0.08 eV higher (3 to 13%). The search can miss the molecule's lowest pose near a bond, which leaves a barrier too low. The rest is by the learned potential. In a cell twice as wide, tops moved by 0.05 eV on average (3%) and products by 0.08 eV (13%), mostly down. The choice of random bonds leaves a typical value unsure by about 0.2 eV (11% of a top, and 27% of an energy of reaction), and a lowest value depends on these cells' few most strained bonds. In eight cases of silicon's compounds with no metal, a search with twice the effort moved no lowest or median top or energy of reaction by over 0.07 eV (7% of their mean size).", "definitions": "The molecule H–Y splits across one of the film's bonds M–X, to give M–Y and X–H. Here M is Si, X is N, and Y is the molecule's N. Energies over the free gas include the strain of making room in a cell of fixed volume, which a surface would spare, and which can outweigh the bonds' own energies in a dense film or for a large molecule. The molecule reacts alone, inside the film. A second molecule, a surface, a charge or a radical can lower the barrier greatly. Other reactions, as where H goes to an atom that isn't bonded to M, weren't searched, and may be easier or end lower. These products too may lie lower once they have moved further apart. The top is the path's highest saddle, and the barrier counts from the lowest minimum found before it, which is usually the intact molecule near the bond or bound to M. Its way through the film to that minimum isn't included, and may be the slower step. The potential also proposed other forms of the molecule and of the products near the path's two ends, and the ways between those and the path weren't followed. The energy of reaction is that of the products' lowest form found. Where the film relaxed lower once the gas was taken away, energies count from that. Rates are for one bond, by harmonic transition-state theory, with no tunnelling or back reaction. Only the molecule, M, X and X's own H vibrate, none more softly than 60 cm⁻¹. A prefactor goes with the barrier as given, and so holds the zero-point term. The rate at 1 bar is the rate once there times the chance that a molecule is there, in equilibrium with an ideal gas, and free energies have each gas at 1 bar. The film needn't last at these temperatures.", "search": "The cells have 492 such bonds. The potential searched 24 at random, and 24 more whose tops or products were their cell's lowest in a quicker look at the rest. At the random ones it found a saddle at 15, other bonds reacting too or instead at 5 and products that didn't last at 4. Those counts aren't DFT's.", "summary_eV": {"the lowest top over the free gas": {"r²SCAN+rVV10": 0.0, "r²SCAN": 0.27, "rev-vdW-DF2": 0.14, "PBE0-D3(BJ)": -0.05}, "the barrier at the bond with the lowest top": {"r²SCAN+rVV10": 0.96, "r²SCAN": 0.94, "rev-vdW-DF2": 1.01, "PBE0-D3(BJ)": 0.94}, "the lowest energy of reaction": {"r²SCAN+rVV10": -0.84, "r²SCAN": -0.54, "rev-vdW-DF2": -0.61, "PBE0-D3(BJ)": -1.0}, "a typical top over the free gas": {"r²SCAN+rVV10": 2.51, "r²SCAN": 2.8, "rev-vdW-DF2": 2.51, "PBE0-D3(BJ)": 2.39, "note": "It's over 3 bonds. The potential found a path of this reaction's own at only 15 of 24 random bonds. M and X stay bonded at 3 of them. A doubt at one of them: With the gas taken from the path's start, the film relaxes to a form 0.15 eV over its first, so energies over the bare film may be too high by as much, and the barrier off by as much. A doubt at one of them: The path's own end is only 0.10 eV under its top, so the way on to the products' lowest form may pass higher."}, "a typical barrier": {"r²SCAN+rVV10": 2.7, "r²SCAN": 2.71, "rev-vdW-DF2": 2.65, "PBE0-D3(BJ)": 2.65, "note": "It's over 3 bonds. The potential found a path of this reaction's own at only 15 of 24 random bonds. M and X stay bonded at 3 of them. A doubt at one of them: With the gas taken from the path's start, the film relaxes to a form 0.15 eV over its first, so energies over the bare film may be too high by as much, and the barrier off by as much. A doubt at one of them: The path's own end is only 0.10 eV under its top, so the way on to the products' lowest form may pass higher."}, "a typical energy of reaction": {"r²SCAN+rVV10": 1.59, "r²SCAN": 1.88, "rev-vdW-DF2": 1.58, "PBE0-D3(BJ)": 1.43, "note": "It's over 3 bonds. The potential found a path of this reaction's own at only 15 of 24 random bonds. M and X stay bonded at 3 of them. A doubt at one of them: With the gas taken from the path's start, the film relaxes to a form 0.15 eV over its first, so energies over the bare film may be too high by as much, and the barrier off by as much."}}, "methods_agree_on": {"the sign of the lowest energy of reaction": true, "the sign of a typical energy of reaction": true, "the order of the bonds' tops": true, "the order of their energies of reaction": false}, "bonds": [{"cell": 1, "atoms_M_and_X": [7, 96], "chosen_for": "a low top", "outcome": "The path has one saddle.", "over_the_free_gas_and_the_bare_film_eV": {"before the top": {"r²SCAN+rVV10": -0.96, "r²SCAN": -0.67, "rev-vdW-DF2": -0.87, "PBE0-D3(BJ)": -0.99}, "top": {"r²SCAN+rVV10": 0.0, "r²SCAN": 0.27, "rev-vdW-DF2": 0.14, "PBE0-D3(BJ)": -0.05}, "products": {"r²SCAN+rVV10": -0.29, "r²SCAN": -0.01, "rev-vdW-DF2": -0.15, "PBE0-D3(BJ)": -0.35}}, "barrier_eV": {"r²SCAN+rVV10": 0.96, "r²SCAN": 0.94, "rev-vdW-DF2": 1.01, "PBE0-D3(BJ)": 0.94}, "r²SCAN+rVV10": {"zero-point_energies_to_add_eV": {"before the top": 0.14, "top": -0.01, "products": 0.1}, "top's_imaginary_wavenumber_with_the_rest_of_the_film_held_per_cm": 978, "bare_film": {"M's_neighbours_Å": "N 1.75, N 1.77, N 1.78, Si 2.26", "X's_neighbours_Å": "Si 1.72, Si 1.78, Si 1.79", "angles_at_X_from_M_degrees": [103, 113], "distances_Å": {"M–X": 1.78}, "Bader_charges": {"M": 2.72, "X": -2.29}, "gap_at_Γ_eV": {"r²SCAN+rVV10": 2.51, "PBE0-D3(BJ)": 3.99}}, "before the top": {"distances_Å": {"M–X": 1.86, "M–Y": 1.99, "Y–H": 1.03, "X–H": 2.54}, "Bader_charges": {"M": 2.79, "X": -2.28, "Y": -1.36, "H": 0.47}, "Y's_neighbours_Å": "H 1.02, H 1.02, H 1.03, Si 1.99", "gap_at_Γ_eV": {"r²SCAN+rVV10": 2.48, "PBE0-D3(BJ)": 3.95}}, "top": {"distances_Å": {"M–X": 2.39, "M–Y": 1.83, "Y–H": 1.25, "X–H": 1.29}, "Bader_charges": {"M": 2.47, "X": -2.14, "Y": -1.53, "H": 0.52}, "gap_at_Γ_eV": {"r²SCAN+rVV10": 2.48, "PBE0-D3(BJ)": 3.95}}, "products": {"distances_Å": {"M–X": 2.32, "M–Y": 1.75, "Y–H": 2.14, "X–H": 1.03}, "Bader_charges": {"M": 2.6, "X": -2.0, "Y": -1.58, "H": 0.46}, "Y's_neighbours_Å": "H 1.02, H 1.02, Si 1.75", "gap_at_Γ_eV": {"r²SCAN+rVV10": 2.48, "PBE0-D3(BJ)": 3.95}}, "atoms_about_M_at_the_top_Å": "Si(M) 0.00 0.00 0.00; N -0.17 1.28 -1.16; N 1.57 -0.81 -0.26; N(Y) 0.17 1.04 1.50; H(H) -0.52 0.17 2.08; Si -1.50 -1.30 -1.30; N(X) -1.00 -1.02 1.92; H 0.23 2.20 -0.96; H -0.24 1.97 1.42; H 1.11 1.11 1.89; Si -0.01 0.72 -2.75; N -2.89 0.60 0.72; Si -2.60 -1.07 1.35; Si 0.14 -2.08 2.52; N 1.73 -1.30 2.48; H 0.18 3.34 0.60; N 0.10 -3.59 1.65; H -0.72 0.00 4.10; N -3.77 -1.71 2.53; N 0.02 -2.47 4.20", "rates": {"25 °C": {"log10_prefactor_per_s": 15.4, "log10_rate_once_there_per_s": -0.8, "log10_rate_at_1_bar_per_s": -0.8, "its_range_over_the_methods": [-1.7, -0.6], "free_energy_of_reaction_eV": 0.26}, "400 °C": {"log10_prefactor_per_s": 14.1, "log10_rate_once_there_per_s": 7.0, "log10_rate_at_1_bar_per_s": 5.0, "its_range_over_the_methods": [3.0, 5.4], "free_energy_of_reaction_eV": 0.88}, "900 °C": {"log10_prefactor_per_s": 13.8, "log10_rate_once_there_per_s": 9.7, "log10_rate_at_1_bar_per_s": 5.2, "its_range_over_the_methods": [4.0, 5.4], "free_energy_of_reaction_eV": 1.64}}}}, {"cell": 1, "atoms_M_and_X": [7, 108], "chosen_for": "a low top", "outcome": "The path has one saddle. M and X stay bonded in the products.", "over_the_free_gas_and_the_bare_film_eV": {"before the top": {"r²SCAN+rVV10": -0.96, "r²SCAN": -0.67, "rev-vdW-DF2": -0.87, "PBE0-D3(BJ)": -0.99}, "top": {"r²SCAN+rVV10": 0.26, "r²SCAN": 0.54, "rev-vdW-DF2": 0.3, "PBE0-D3(BJ)": 0.24}, "products": {"r²SCAN+rVV10": -0.45, "r²SCAN": -0.17, "rev-vdW-DF2": -0.34, "PBE0-D3(BJ)": -0.49}}, "barrier_eV": {"r²SCAN+rVV10": 1.21, "r²SCAN": 1.21, "rev-vdW-DF2": 1.17, "PBE0-D3(BJ)": 1.23}, "r²SCAN+rVV10": {"zero-point_energies_to_add_eV": {"before the top": 0.15, "top": 0.0, "products": 0.13}, "top's_imaginary_wavenumber_with_the_rest_of_the_film_held_per_cm": 1256, "bare_film": {"M's_neighbours_Å": "N 1.75, N 1.77, N 1.78, Si 2.26", "X's_neighbours_Å": "H 1.02, Si 1.74, Si 1.75", "angles_at_X_from_M_degrees": [109, 123], "distances_Å": {"M–X": 1.75}, "Bader_charges": {"M": 2.72, "X": -1.97}, "gap_at_Γ_eV": {"r²SCAN+rVV10": 2.51, "PBE0-D3(BJ)": 3.99}}, "before the top": {"distances_Å": {"M–X": 1.78, "M–Y": 2.0, "Y–H": 1.02, "X–H": 2.74}, "Bader_charges": {"M": 2.76, "X": -1.96, "Y": -1.36, "H": 0.45}, "Y's_neighbours_Å": "H 1.02, H 1.02, H 1.03, Si 2.00", "gap_at_Γ_eV": {"r²SCAN+rVV10": 2.48, "PBE0-D3(BJ)": 3.95}}, "top": {"distances_Å": {"M–X": 2.03, "M–Y": 1.86, "Y–H": 1.36, "X–H": 1.24}, "Bader_charges": {"M": 2.62, "X": -1.82, "Y": -1.48, "H": 0.52}, "gap_at_Γ_eV": {"r²SCAN+rVV10": 2.51, "PBE0-D3(BJ)": 3.98}}, "products": {"distances_Å": {"M–X": 2.09, "M–Y": 1.73, "Y–H": 2.55, "X–H": 1.02}, "Bader_charges": {"M": 2.64, "X": -1.67, "Y": -1.58, "H": 0.44}, "Y's_neighbours_Å": "H 1.01, H 1.01, Si 1.73", "gap_at_Γ_eV": {"r²SCAN+rVV10": 2.48, "PBE0-D3(BJ)": 3.96}}, "atoms_about_M_at_the_top_Å": "Si(M) 0.00 0.00 0.00; N 1.59 -0.71 -0.51; N -0.80 -0.74 1.46; N(Y) 0.76 1.43 0.92; N(X) -0.07 1.55 -1.30; H(H) 0.67 1.89 -0.36; Si -1.45 -1.08 -1.55; H 0.13 1.90 1.57; H 1.61 1.21 1.43; H -0.93 2.09 -1.15; Si -2.49 -0.81 1.08; Si 0.23 -1.81 2.26; N -2.83 0.86 0.47; Si 0.06 0.98 -2.93; N -0.74 -0.56 -3.03; H 0.14 3.57 0.41; N 1.66 0.54 -3.24; H 2.80 3.48 0.21; N -0.72 1.98 -4.08", "rates": {"25 °C": {"log10_prefactor_per_s": 15.2, "log10_rate_once_there_per_s": -5.3, "log10_rate_at_1_bar_per_s": -5.3, "its_range_over_the_methods": [-5.6, -4.7], "free_energy_of_reaction_eV": 0.13}, "400 °C": {"log10_prefactor_per_s": 14.0, "log10_rate_once_there_per_s": 4.9, "log10_rate_at_1_bar_per_s": 2.9, "its_range_over_the_methods": [0.7, 3.0], "free_energy_of_reaction_eV": 0.74}, "900 °C": {"log10_prefactor_per_s": 13.6, "log10_rate_once_there_per_s": 8.4, "log10_rate_at_1_bar_per_s": 3.9, "its_range_over_the_methods": [2.6, 4.0], "free_energy_of_reaction_eV": 1.51}}}}, {"cell": 2, "atoms_M_and_X": [4, 85], "chosen_for": "low products", "outcome": "The path has one saddle.", "over_the_free_gas_and_the_bare_film_eV": {"before the top": {"r²SCAN+rVV10": -0.59, "r²SCAN": -0.27, "rev-vdW-DF2": -0.51, "PBE0-D3(BJ)": -0.72}, "top": {"r²SCAN+rVV10": 0.63, "r²SCAN": 0.94, "rev-vdW-DF2": 0.8, "PBE0-D3(BJ)": 0.44}, "products": {"r²SCAN+rVV10": -0.84, "r²SCAN": -0.54, "rev-vdW-DF2": -0.61, "PBE0-D3(BJ)": -1.0}}, "barrier_eV": {"r²SCAN+rVV10": 1.21, "r²SCAN": 1.2, "rev-vdW-DF2": 1.31, "PBE0-D3(BJ)": 1.16}, "r²SCAN+rVV10": {"zero-point_energies_to_add_eV": {"before the top": 0.16, "top": 0.06, "products": 0.11}, "top's_imaginary_wavenumber_with_the_rest_of_the_film_held_per_cm": 488, "bare_film": {"M's_neighbours_Å": "N 1.76, N 1.82, N 1.83, Si 2.25", "X's_neighbours_Å": "Si 1.76, Si 1.83, Si 1.89", "angles_at_X_from_M_degrees": [114, 125], "distances_Å": {"M–X": 1.83}, "Bader_charges": {"M": 1.92, "X": -2.24}, "gap_at_Γ_eV": {"r²SCAN+rVV10": 2.65, "PBE0-D3(BJ)": 4.09}}, "before the top": {"distances_Å": {"M–X": 1.95, "M–Y": 1.98, "Y–H": 1.03, "X–H": 3.03}, "Bader_charges": {"M": 2.46, "X": -2.23, "Y": -1.41, "H": 0.46}, "Y's_neighbours_Å": "H 1.02, H 1.03, H 1.03, Si 1.98", "gap_at_Γ_eV": {"r²SCAN+rVV10": 2.56, "PBE0-D3(BJ)": 3.98}}, "top": {"distances_Å": {"M–X": 3.08, "M–Y": 1.77, "Y–H": 1.16, "X–H": 1.52}, "Bader_charges": {"M": 2.04, "X": -2.16, "Y": -1.58, "H": 0.47}, "gap_at_Γ_eV": {"r²SCAN+rVV10": 2.65, "PBE0-D3(BJ)": 4.03}}, "products": {"distances_Å": {"M–X": 3.03, "M–Y": 1.71, "Y–H": 3.38, "X–H": 1.03}, "Bader_charges": {"M": 2.32, "X": -1.97, "Y": -1.64, "H": 0.41}, "Y's_neighbours_Å": "H 1.01, H 1.02, Si 1.71", "gap_at_Γ_eV": {"r²SCAN+rVV10": 2.66, "PBE0-D3(BJ)": 4.05}}, "atoms_about_M_at_the_top_Å": "Si(M) 0.00 0.00 0.00; N 1.55 -0.71 0.02; N -1.19 -0.79 0.96; N(Y) 0.63 1.49 0.71; H(H) 0.49 1.95 -0.35; Si -1.12 -0.52 -1.95; H 1.62 1.42 0.94; H 0.16 2.14 1.34; Si -2.42 0.52 1.07; Si -0.57 -2.41 1.25; N(X) -0.07 2.65 -1.58; N -0.80 0.43 -3.34; N 2.71 1.06 -1.92; H -2.59 1.76 -1.68; Si -0.26 2.11 -3.18; Si 0.35 3.92 -0.58; N -0.60 3.93 0.96; N 2.12 3.61 -0.17; Si 3.06 2.70 -1.34; N 1.32 2.28 -4.02; H 0.08 5.27 -1.06; N -1.42 3.20 -4.08", "rates": {"25 °C": {"log10_prefactor_per_s": 14.2, "log10_rate_once_there_per_s": -6.4, "log10_rate_at_1_bar_per_s": -7.0, "its_range_over_the_methods": [-12.1, -5.4], "free_energy_of_reaction_eV": -0.27}, "400 °C": {"log10_prefactor_per_s": 13.4, "log10_rate_once_there_per_s": 4.3, "log10_rate_at_1_bar_per_s": -0.8, "its_range_over_the_methods": [-3.1, 0.6], "free_energy_of_reaction_eV": 0.35}, "900 °C": {"log10_prefactor_per_s": 13.1, "log10_rate_once_there_per_s": 7.9, "log10_rate_at_1_bar_per_s": 1.5, "its_range_over_the_methods": [0.1, 2.3], "free_energy_of_reaction_eV": 1.13}}}}, {"cell": 2, "atoms_M_and_X": [34, 77], "chosen_for": "being typical", "outcome": "The path has one saddle. The barrier counts from another minimum of the molecule's, which lies 0.60 eV under the path's start. The molecule rests on another atom than M, and the barrier includes its move from there, where it may split more easily. M and X stay bonded in the products.", "over_the_free_gas_and_the_bare_film_eV": {"before the top": {"r²SCAN+rVV10": 0.66, "r²SCAN": 0.98, "rev-vdW-DF2": 0.68, "PBE0-D3(BJ)": 0.49}, "top": {"r²SCAN+rVV10": 3.04, "r²SCAN": 3.36, "rev-vdW-DF2": 2.97, "PBE0-D3(BJ)": 2.88}, "products": {"r²SCAN+rVV10": 1.55, "r²SCAN": 1.85, "rev-vdW-DF2": 1.5, "PBE0-D3(BJ)": 1.29}}, "barrier_eV": {"r²SCAN+rVV10": 2.37, "r²SCAN": 2.37, "rev-vdW-DF2": 2.29, "PBE0-D3(BJ)": 2.38}, "r²SCAN+rVV10": {"zero-point_energies_to_add_eV": {"before the top": 0.17, "top": 0.04, "products": 0.13}, "top's_imaginary_wavenumber_with_the_rest_of_the_film_held_per_cm": 988, "bare_film": {"M's_neighbours_Å": "H 1.47, N 1.71, N 1.72, N 1.72", "X's_neighbours_Å": "Si 1.69, Si 1.71, Si 1.73", "angles_at_X_from_M_degrees": [115, 118], "distances_Å": {"M–X": 1.71}, "Bader_charges": {"M": 3.0, "X": -2.34}, "gap_at_Γ_eV": {"r²SCAN+rVV10": 2.65, "PBE0-D3(BJ)": 4.09}}, "before the top": {"distances_Å": {"M–X": 1.72, "M–Y": 3.43, "Y–H": 1.01, "X–H": 2.66}, "Bader_charges": {"M": 3.0, "X": -2.34, "Y": -1.35, "H": 0.44}, "Y's_neighbours_Å": "H 1.01, H 1.02, H 1.02, Si 2.05", "other_bonds_changed": {"made": {"Si–N(Y)": 1}}, "gap_at_Γ_eV": {"r²SCAN+rVV10": 2.6, "PBE0-D3(BJ)": 4.05}}, "top": {"distances_Å": {"M–X": 1.87, "M–Y": 1.89, "Y–H": 1.45, "X–H": 1.15}, "Bader_charges": {"M": 2.99, "X": -2.18, "Y": -1.52, "H": 0.5}, "gap_at_Γ_eV": {"r²SCAN+rVV10": 2.56, "PBE0-D3(BJ)": 4.01}}, "products": {"distances_Å": {"M–X": 2.01, "M–Y": 1.82, "Y–H": 2.74, "X–H": 1.03}, "Bader_charges": {"M": 3.02, "X": -1.99, "Y": -1.69, "H": 0.42}, "Y's_neighbours_Å": "H 1.03, H 1.03, Si 1.82, Si 1.90", "other_bonds_changed": {"made": {"Si–N(Y)": 1}}, "gap_at_Γ_eV": {"r²SCAN+rVV10": 2.66, "PBE0-D3(BJ)": 4.1}}, "atoms_about_M_at_the_top_Å": "Si(M) 0.00 0.00 0.00; H 1.29 0.65 -0.36; N -1.15 -0.43 -1.24; N -0.82 1.57 0.57; N(X) -0.69 -0.90 1.49; N(Y) 0.63 -1.77 -0.21; H(H) -0.41 -1.77 0.79; H 0.16 -2.23 -0.97; H 1.62 -1.90 -0.32; Si -1.62 2.24 -0.88; Si -0.51 -0.33 -2.85; Si 0.65 -1.53 2.44; Si -2.80 -0.24 -0.96; N 2.22 -1.24 1.82; Si -2.35 -0.69 1.97; Si -1.05 1.96 2.25; N -3.34 -0.22 0.70; N 0.80 -1.49 -3.07; N -2.23 0.77 2.94; N 0.80 -0.54 3.83; N -0.01 -3.15 2.59; N 2.64 -3.06 -1.63; Si 1.32 -3.20 -2.75; N -3.00 -2.25 2.39; Si -1.77 -3.52 2.72", "rates": {"25 °C": {"log10_prefactor_per_s": 14.8, "log10_rate_once_there_per_s": -25.3, "log10_rate_at_1_bar_per_s": -47.1, "its_range_over_the_methods": [-52.5, -44.4], "free_energy_of_reaction_eV": 2.14}, "400 °C": {"log10_prefactor_per_s": 13.8, "log10_rate_once_there_per_s": -4.0, "log10_rate_at_1_bar_per_s": -18.5, "its_range_over_the_methods": [-20.8, -17.3], "free_energy_of_reaction_eV": 2.78}, "900 °C": {"log10_prefactor_per_s": 13.5, "log10_rate_once_there_per_s": 3.3, "log10_rate_at_1_bar_per_s": -8.5, "its_range_over_the_methods": [-9.9, -7.8], "free_energy_of_reaction_eV": 3.61}}}, "doubts": ["Some of these results are doubtful; see the notes after them."], "notes_on_the_results": {"doubts": ["With the gas taken from the path's start, the film relaxes to a form 0.15 eV over its first, so energies over the bare film may be too high by as much, and the barrier off by as much."]}}, {"cell": 3, "atoms_M_and_X": [37, 101], "chosen_for": "being typical", "outcome": "The path has one saddle. The products' lowest form is 0.75 eV under the path's own end. M and X stay bonded in the products.", "over_the_free_gas_and_the_bare_film_eV": {"before the top": {"r²SCAN+rVV10": -0.6, "r²SCAN": -0.34, "rev-vdW-DF2": -0.55, "PBE0-D3(BJ)": -0.62}, "top": {"r²SCAN+rVV10": 2.57, "r²SCAN": 2.85, "rev-vdW-DF2": 2.53, "PBE0-D3(BJ)": 2.49}, "products": {"r²SCAN+rVV10": 1.7, "r²SCAN": 2.0, "rev-vdW-DF2": 1.67, "PBE0-D3(BJ)": 1.62}}, "barrier_eV": {"r²SCAN+rVV10": 3.17, "r²SCAN": 3.2, "rev-vdW-DF2": 3.08, "PBE0-D3(BJ)": 3.11}, "r²SCAN+rVV10": {"zero-point_energies_to_add_eV": {"before the top": 0.07, "top": -0.01, "products": 0.13}, "top's_imaginary_wavenumber_with_the_rest_of_the_film_held_per_cm": 553, "bare_film": {"M's_neighbours_Å": "N 1.71, N 1.75, N 1.77, N 1.79", "X's_neighbours_Å": "Si 1.75, Si 1.78, Si 1.80", "angles_at_X_from_M_degrees": [118, 127], "distances_Å": {"M–X": 1.75}, "Bader_charges": {"M": 3.08, "X": -2.3}, "gap_at_Γ_eV": {"r²SCAN+rVV10": 2.65, "PBE0-D3(BJ)": 4.08}}, "before the top": {"distances_Å": {"M–X": 1.75, "M–Y": 5.54, "Y–H": 1.02, "X–H": 4.27}, "Bader_charges": {"M": 3.08, "X": -2.3, "Y": -1.2, "H": 0.41}, "Y's_neighbours_Å": "H 1.02, H 1.02, H 1.02", "gap_at_Γ_eV": {"r²SCAN+rVV10": 2.66, "PBE0-D3(BJ)": 4.08}}, "top": {"distances_Å": {"M–X": 2.12, "M–Y": 1.92, "Y–H": 1.36, "X–H": 1.17}, "Bader_charges": {"M": 3.05, "X": -2.12, "Y": -1.46, "H": 0.5}, "gap_at_Γ_eV": {"r²SCAN+rVV10": 2.62, "PBE0-D3(BJ)": 4.04}}, "products": {"distances_Å": {"M–X": 1.94, "M–Y": 1.75, "Y–H": 3.33, "X–H": 1.03}, "Bader_charges": {"M": 3.1, "X": -2.0, "Y": -1.57, "H": 0.43}, "Y's_neighbours_Å": "H 1.01, H 1.01, Si 1.75", "gap_at_Γ_eV": {"r²SCAN+rVV10": 2.63, "PBE0-D3(BJ)": 4.05}}, "atoms_about_M_at_the_top_Å": "Si(M) 0.00 0.00 0.00; N -0.50 0.52 -1.56; N 1.38 -0.95 -0.75; N -1.36 -1.14 0.47; N(Y) 0.00 1.88 0.37; H(H) 0.78 1.39 1.37; N(X) 0.82 0.35 1.92; H -1.19 1.27 -1.52; H 0.08 2.47 -0.45; H -0.75 2.25 0.97; Si -0.91 -0.54 -2.79; Si -0.45 0.60 3.13; N -2.07 0.27 2.68; H -2.57 2.27 0.33; Si 2.53 0.43 2.40; N 3.57 -0.09 1.12; N -0.51 2.37 3.42; H 2.01 3.67 0.80; N 0.00 -0.78 4.25; N 2.90 2.11 2.75; N 2.72 -0.56 3.81", "rates": {"25 °C": {"log10_prefactor_per_s": 12.9, "log10_rate_once_there_per_s": -40.7, "log10_rate_at_1_bar_per_s": -40.7, "its_range_over_the_methods": [-43.0, -39.1], "free_energy_of_reaction_eV": 2.29}, "400 °C": {"log10_prefactor_per_s": 11.9, "log10_rate_once_there_per_s": -11.8, "log10_rate_at_1_bar_per_s": -14.2, "its_range_over_the_methods": [-16.3, -13.6], "free_energy_of_reaction_eV": 2.92}, "900 °C": {"log10_prefactor_per_s": 11.6, "log10_rate_once_there_per_s": -2.0, "log10_rate_at_1_bar_per_s": -5.8, "its_range_over_the_methods": [-7.1, -5.5], "free_energy_of_reaction_eV": 3.71}}}, "doubts": ["Some of these results are doubtful; see the notes after them."], "notes_on_the_results": {"doubts": ["The path's own end is only 0.10 eV under its top, so the way on to the products' lowest form may pass higher."]}}, {"cell": 3, "atoms_M_and_X": [46, 71], "chosen_for": "being typical", "outcome": "The path has one saddle. The barrier counts from another minimum of the molecule's, which lies 1.42 eV under the path's start. The products' lowest form is 0.09 eV under the path's own end. M and X stay bonded in the products.", "over_the_free_gas_and_the_bare_film_eV": {"before the top": {"r²SCAN+rVV10": -0.62, "r²SCAN": -0.36, "rev-vdW-DF2": -0.56, "PBE0-D3(BJ)": -0.64}, "top": {"r²SCAN+rVV10": 1.94, "r²SCAN": 2.2, "rev-vdW-DF2": 2.01, "PBE0-D3(BJ)": 1.81}, "products": {"r²SCAN+rVV10": 1.51, "r²SCAN": 1.78, "rev-vdW-DF2": 1.58, "PBE0-D3(BJ)": 1.38}}, "barrier_eV": {"r²SCAN+rVV10": 2.55, "r²SCAN": 2.56, "rev-vdW-DF2": 2.57, "PBE0-D3(BJ)": 2.45}, "r²SCAN+rVV10": {"zero-point_energies_to_add_eV": {"before the top": 0.08, "top": 0.0, "products": 0.13}, "top's_imaginary_wavenumber_with_the_rest_of_the_film_held_per_cm": 1185, "bare_film": {"M's_neighbours_Å": "N 1.76, N 1.77, N 1.78, Si 2.33", "X's_neighbours_Å": "Si 1.73, Si 1.78, Si 1.83", "angles_at_X_from_M_degrees": [116, 122], "distances_Å": {"M–X": 1.78}, "Bader_charges": {"M": 2.24, "X": -2.3}, "gap_at_Γ_eV": {"r²SCAN+rVV10": 2.65, "PBE0-D3(BJ)": 4.08}}, "before the top": {"distances_Å": {"M–X": 1.79, "M–Y": 3.77, "Y–H": 1.02, "X–H": 4.11}, "Bader_charges": {"M": 2.29, "X": -2.29, "Y": -1.25, "H": 0.41}, "Y's_neighbours_Å": "H 1.02, H 1.02, H 1.02", "gap_at_Γ_eV": {"r²SCAN+rVV10": 2.65, "PBE0-D3(BJ)": 4.07}}, "top": {"distances_Å": {"M–X": 2.01, "M–Y": 1.93, "Y–H": 1.32, "X–H": 1.24}, "Bader_charges": {"M": 2.53, "X": -2.15, "Y": -1.46, "H": 0.5}, "gap_at_Γ_eV": {"r²SCAN+rVV10": 2.63, "PBE0-D3(BJ)": 4.05}}, "products": {"distances_Å": {"M–X": 2.03, "M–Y": 1.87, "Y–H": 2.13, "X–H": 1.03}, "Bader_charges": {"M": 2.57, "X": -1.99, "Y": -1.49, "H": 0.43}, "Y's_neighbours_Å": "H 1.02, H 1.02, Si 1.87", "gap_at_Γ_eV": {"r²SCAN+rVV10": 2.55, "PBE0-D3(BJ)": 3.97}}, "atoms_about_M_at_the_top_Å": "Si(M) 0.00 0.00 0.00; N -0.08 0.75 -1.61; N 0.32 -1.75 0.19; N(Y) 1.92 0.16 0.19; N(X) 0.36 1.28 1.52; H(H) 1.46 0.74 1.29; H 1.14 -1.96 0.77; Si -2.42 -0.10 0.04; H 2.34 0.98 -0.22; H 2.51 -0.63 -0.05; Si -0.48 -0.37 -2.87; Si 0.15 -2.72 -1.22; Si 0.41 2.94 0.95; N 1.12 3.06 -0.59; N -1.99 0.93 2.56; Si -0.38 1.18 3.15; N -1.25 3.47 1.10; H 3.38 1.47 1.28; H 3.86 -0.30 -1.75; H 2.75 1.59 3.13; N 1.48 3.67 2.07", "rates": {"25 °C": {"log10_prefactor_per_s": 12.9, "log10_rate_once_there_per_s": -30.2, "log10_rate_at_1_bar_per_s": -30.2, "its_range_over_the_methods": [-32.4, -28.4], "free_energy_of_reaction_eV": 2.1}, "400 °C": {"log10_prefactor_per_s": 12.0, "log10_rate_once_there_per_s": -7.1, "log10_rate_at_1_bar_per_s": -9.9, "its_range_over_the_methods": [-11.9, -8.9], "free_energy_of_reaction_eV": 2.75}, "900 °C": {"log10_prefactor_per_s": 11.7, "log10_rate_once_there_per_s": 0.7, "log10_rate_at_1_bar_per_s": -3.5, "its_range_over_the_methods": [-4.7, -3.0], "free_energy_of_reaction_eV": 3.57}}}}], "run_times": ["r²SCAN+rVV10 relaxation of the film alone, in VASP, 3 runs (124 atoms): 217 to 286 s each on 16 vCPUs (AMD EPYC, Intel Xeon).", "a search for the reaction's paths with the learned potential PET-MAD and D3(BJ), 3 runs (128 atoms): 6,645 to 7,610 s each on 8 vCPUs (AMD EPYC).", "r²SCAN+rVV10 search for the saddle and its two sides, in VASP, with the learned potential PET-MAD choosing the steps, 6 runs (128 atoms): 1,111 to 3,733 s each on 16 vCPUs (AMD EPYC, Intel Xeon).", "r²SCAN+rVV10 relaxation of the products, in VASP, with the learned potential PET-MAD choosing the steps, 6 runs (128 atoms): 194 to 506 s each on 16 vCPUs (AMD EPYC, Intel Xeon).", "single points in r²SCAN+rVV10, then rev-vdW-DF2, then r²SCAN, then PBE0-D3(BJ), in VASP, 22 runs (4 to 128 atoms): 165 to 1,855 s each on 16 vCPUs (AMD EPYC, Intel Xeon).", "r²SCAN+rVV10 vibrations of the reacting atoms, by finite differences, in VASP, 24 runs (124 to 128 atoms): 588 to 4,055 s each on 16 vCPUs (AMD EPYC, Intel Xeon).", "r²SCAN+rVV10 single points with no spin, opposed spins and as a triplet, in VASP, 12 runs (128 atoms): 338 to 857 s each on 16 vCPUs (AMD EPYC, Intel Xeon).", "r²SCAN+rVV10 relaxation of the film once the gas is taken out, in VASP, with the learned potential PET-MAD choosing the steps, 6 runs (124 atoms): 136 to 340 s each on 16 vCPUs (AMD EPYC, Intel Xeon).", "r²SCAN+rVV10 relaxation and vibrations of the free gas, in VASP (4 atoms): 650 s on 16 vCPUs (Intel Xeon)."]}